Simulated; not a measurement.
{"formula": "HfMn8Al3", "space_group": "P3m1", "property": "orbital make-up of the electronic states", "method": {"name": "r²SCAN, with Löwdin's projections of the states", "program": "our DFT code", "known_error": "In our tests on 61 crystals, our DFT code and VASP agreed within 0.05 eV on a centre and 1 point on a share nine times in ten, but another choice of orbitals often changes a share by 10 to 60% of itself, and typically moves a centre by 0.1 eV, or by 0.3 for an early metal's d and 0.7 for a metal's p."}, "notes": ["Our DFT code projects the states on free atoms' orbitals, made orthogonal by Löwdin's method, and our own script averages over energy, so counts and shares are approximate.", "A shell's centre is the mean energy of the middle 80% of its filled states, over all its element's atoms, and its marks are the means around their 10% and 90% points. Its count includes its share of the bonds, so a formally empty shell has one too.", "Energies are from the Fermi level, and states are counted down to −12 eV, or −17 for Hf 5d and Al 3p. A shell may have gaps between its marks, so its centre is a mean and needn't be a level. Weight in a distant band can pull a mark far out, and the centre too.", "Densities of states are of both spins, and are converged to about 5%, except beside narrow peaks and in dips. Those at the Fermi level are averaged over about 0.1 eV, so beside a steep edge they take in its tail.", "The rest of the states lies in shells that aren't named, such as most elements' outer s, or in no orbital, as between the atoms. Most metals' empty p shells aren't projected on, so their neighbours' counts and shares take in part of that weight.", "These states are calculated without spin–orbit coupling, which would split Hf 5d.", "The remaining notes are on the crystal's structure and ground state.", "r²SCAN can give a metal moments that are too large, or that the real one lacks, and can choose the wrong order.", "r²SCAN's large moments on Mn made several metals' volumes over 5% too large in our tests."], "caution": "The crystal's structure or ground state is in some doubt; see the notes after the results.", "values": {"filled_shells": {"Hf 5d": {"electrons_per_atom": 3.3, "centre_eV": -2.24, "lower_mark_eV": -5.0, "upper_mark_eV": -0.3}, "Mn 3d": {"electrons_per_atom": 5.7, "centre_eV": -2.8, "lower_mark_eV": -4.3, "upper_mark_eV": -0.8}, "Al 3p": {"electrons_per_atom": 2.6, "centre_eV": -3.5, "lower_mark_eV": -6.6, "upper_mark_eV": -0.8}}, "states_at_the_fermi_level_per_eV_per_atom": 0.69, "mean_states_per_eV_per_atom_in_ranges_from_the_fermi_level": {"−1.5 to 0 eV": 0.75, "−0.3 to 0 eV": 0.79, "0 to 0.3 eV": 0.67, "0 to 1.5 eV": 0.85}, "shares_at_the_fermi_level_percent": {"Mn 3d": 67, "Hf 5d": 10, "Al 3p": 8, "the rest": 15}, "states_at_the_fermi_level_per_eV_per_atom_of_its_element": {"Hf 5d": 0.84, "Mn 3d": 0.69, "Al 3p": 0.23}}, "structure": {"cell": {"a": 5.021, "c": 7.89}, "sites": [["Hf", "1a", 0, 0, 0], ["Mn", "1b", "1/3", "2/3", 0.0799], ["Mn", "1b", "1/3", "2/3", 0.5759], ["Mn", "3d", 0.1597, 0.8403, 0.3297], ["Mn", "3d", 0.5059, 0.4941, 0.8204], ["Al", "1a", 0, 0, 0.639], ["Al", "1c", "2/3", "1/3", 0.1423], ["Al", "1c", "2/3", "1/3", 0.5095]], "relaxed_in": "r²SCAN", "starting_structure": "a calculated one from the Alexandria database"}, "ground_state": {"method": "r²SCAN", "program": "our DFT code", "energy_above_hull_meV_per_atom": 121, "magnetic_order": "antiferromagnetic"}, "notes_on_the_results": {"notes": ["Within 1.5 eV of the Fermi level the density of states, per eV and atom and averaged over about 0.1 eV, is highest (1.31) at the upper end of that range. Within 1.5 eV of the Fermi level it is lowest (0.57) at +0.35 eV.", "The remaining notes are on the crystal's structure and ground state.", "A non-collinear magnetic order, of which none was calculated, is likely to be lower.", "In its magnetic order, a distortion strains the crystal by up to 1.5% and shifts atoms by up to 0.07 Å, which is averaged out in the structure that is given."]}, "run_times": {"this_property": ["Our DFT code, r²SCAN single point with density of states (24 atoms, 140 k-points, 936-point k-mesh for the density of states, spin-polarised): 9.4 min on 16 vCPUs (AMD EPYC)."]}}